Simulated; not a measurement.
{"material": "amorphous SiO₂/largely crystalline HfO₂ with an oxide layer of 50% Be and 50% Nb, at 10.9×10¹⁴ cations/cm²", "family": "thinner and thicker dipole layers between amorphous silica and largely crystalline hafnia", "design": {"dopant": "Nb", "codopant": "Be", "share": 50, "cations": 12}, "added_cations_1e14_per_cm2": {"Be": 5.44, "Nb": 5.44}, "method": "Learned potentials made this structure. NEP89 quenched the two films, and PET-MAD relaxed them, and then, with every mass set to 25 u, melted the middle of the stack at 5000 K, held it at 3200 K for 4.5 ps, cooled it to 1400 K in 9 ps and then to 100 K, and relaxed it. r²SCAN at 500 eV (PAW, Γ point, dipole correction) then relaxed it for up to 12 steps, towards 0.12 eV/Å. Atoms tagged 0 stayed where the potentials put them, and those tagged 2 moved as one body. The undoped stacks' and crystalline oxides' values were calculated beforehand in the DFT code, with the same PAW files. A threshold shift is the vacuum step of a blank, which is the same stack with a layer of HfO₂, less this stack's. The blank's layer has as many cations as this one. What HSE06 adds to the blank is taken from a blank with eight. No cell was tested for whether bonds still join the silica to the hafnia.", "check_against_measurements": "At this dose the method failed its check. With La, Al and Y, mean shifts from the blank were 0.37 V off, where predicting no shift gives 0.29, though the three came out in the measured order. From the stack with no layer, which wasn't the check's zero, they were 0.20 V off. The measured values were interpolated or scaled from other doses, and the other elements and quantities are unchecked at this one. No measured shift was compared for Be. No measured shift was compared for Nb.", "limits": "There is no silicon channel, gate metal or fixed charge, and the layer was put at the interface by hand. The potentials have no explicit long-range electrostatics. PET-MAD's energies favour large dipoles more than r²SCAN's do, so it probably exaggerates differences between layers. The slab's free faces can set its gap. The melt's height is fixed by an assumed volume for each oxide, which the added thickness mostly repeats.", "note": "This is one small glass. Its step scatters from glass to glass by 0.6 to 1.2 V, depending on the layer, so only the mean of many is a prediction. A state's shares are as the DFT code divides it among the atoms, and another division would give other shares.", "zero_of_the_shifts": "The blank only adds HfO₂ to HfO₂, which should shift nothing, yet its vacuum step lies 0.41 ± 0.05 V from that of the stack with no layer, for an unknown cause. So the zero of these shifts is unsure by about that much, and those from the blank were mostly more negative than the measured ones. This layer's mean shift is negative from the blank and positive from the stack with no layer, so the calculation doesn't show which way it moves a threshold.", "threshold_shift_of_all_cells_V": {"mean": -0.128, "standard_error": 0.07, "cells": 126, "mean_from_the_stack_with_no_layer": 0.292}, "r2SCAN": {"vacuum_step_hafnia_less_silica_eV": -1.557, "slab_gap_eV": 3.206, "highest_filled_state_shares": {"O": 0.95, "Si": 0.03, "Hf": 0.01, "Nb": 0.01, "Be": 0.01}, "lowest_empty_state_shares": {"O": 0.31, "Si": 0.0, "Hf": 0.03, "Nb": 0.64, "Be": 0.01}, "threshold_shift_V": -0.722, "largest_force_left_eV_per_angstrom": 0.117, "dopants": {"Be": {"effective_coordination_number": 3.19, "oxygen_bond_angstrom": 1.581, "share_of_its_oxygens_on_Si": 0.26, "share_of_its_oxygens_on_Hf": 0.74}, "Nb": {"effective_coordination_number": 4.49, "oxygen_bond_angstrom": 1.903, "share_of_its_oxygens_on_Si": 0.44, "share_of_its_oxygens_on_Hf": 0.44}}, "Si_O_Si_bridges": 40, "oxygens_on_one_Si": 16, "O_O_bonds": 0}, "structure_from_the_learned_potentials": {"cell_angstrom": [10.5, 10.5, 30.0], "elements": "O O O Si O O Si O O Si Si Si O O Si Si O Si O Si O Si Si Si O O Si O Si O O O Si Si O O Si O O Si O O Si O O O O O O O O O O Si O Si Si O O Si O O O O O O O O Si O O O O Hf Hf O O O O O O O O Hf Hf O O Hf O O O Hf O O O O Hf Hf O O O O Hf O Hf O O O Hf O Hf Hf O O O O O Hf Hf Hf O O O Hf Hf O O Hf O Hf O O O Hf O Hf O O O O Hf O Hf O Nb Nb O Be Be O O O Nb Nb O O O O O O O O Be O Nb Nb O O O O Be Be O O Be O O", "tags": "011011110011110001000010000011011101011110111101000011001110011110001010212112212221211212111111112222111222212212111221122122111222221121122211111111111111111111111111111111111", "positions_angstrom": [[9.99, 1.163, 5.653], [5.469, 9.69, 13.109], [3.005, 10.29, 12.954], [6.334, 0.602, 7.442], [10.407, 8.537, 9.572], [8.114, 5.219, 12.939], [6.717, 5.45, 12.114], [1.246, 9.092, 11.559], [8.33, 4.993, 8.145], [7.31, 4.896, 9.409], [10.427, 1.601, 9.494], [4.009, 8.757, 9.932], [7.819, 9.703, 11.368], [0.279, 2.818, 10.483], [10.016, 8.405, 8.033], [2.273, 7.023, 7.263], [2.165, 5.665, 6.364], [5.15, 6.951, 14.328], [5.89, 4.426, 8.729], [10.462, 2.546, 6.442], [2.137, 4.033, 8.434], [7.879, 7.685, 6.219], [1.683, 5.06, 12.32], [8.198, 4.75, 6.528], [9.816, 9.944, 7.532], [5.176, 10.099, 6.89], [4.969, 8.501, 7.112], [7.59, 0.715, 6.424], [6.046, 2.438, 12.35], [4.807, 5.616, 15.177], [8.616, 7.689, 7.657], [6.863, 1.626, 11.185], [10.015, 4.216, 10.627], [8.565, 9.793, 12.852], [2.608, 6.528, 8.788], [6.893, 5.979, 10.558], [9.007, 10.452, 6.207], [1.388, 6.566, 12.771], [5.926, 6.544, 12.968], [7.593, 0.44, 10.314], [0.119, 0.45, 15.133], [3.49, 7.952, 6.668], [4.503, 0.064, 12.244], [9.097, 8.439, 13.59], [8.984, 1.062, 9.839], [4.609, 1.688, 12.35], [8.546, 9.016, 5.456], [0.668, 0.568, 19.186], [6.987, 0.029, 8.807], [0.841, 7.789, 7.312], [8.214, 6.169, 5.685], [1.482, 3.083, 6.081], [3.627, 7.838, 11.233], [2.042, 3.7, 14.756], [6.249, 7.796, 6.374], [5.566, 3.624, 7.33], [1.875, 5.242, 9.456], [3.733, 7.581, 13.891], [1.051, 0.504, 9.713], [2.477, 4.132, 6.849], [10.492, 2.224, 8.024], [5.825, 5.029, 17.413], [4.551, 10.132, 10.661], [2.574, 9.104, 9.233], [2.624, 4.3, 13.369], [5.664, 2.043, 7.642], [4.088, 3.887, 6.702], [4.992, 8.235, 8.701], [1.19, 9.444, 10.016], [6.736, 4.058, 6.281], [0.247, 5.35, 9.694], [9.41, 3.754, 6.098], [3.578, 0.416, 22.531], [9.589, 0.767, 20.46], [2.166, 5.673, 23.016], [8.483, 9.096, 16.655], [2.4, 9.232, 20.888], [8.787, 2.175, 24.495], [8.789, 9.17, 24.496], [2.299, 5.542, 20.911], [1.051, 0.424, 22.73], [6.302, 3.925, 22.731], [0.729, 9.174, 24.542], [9.916, 8.656, 15.424], [10.082, 0.423, 24.123], [7.626, 10.377, 14.11], [8.071, 6.975, 18.467], [2.167, 9.173, 23.016], [0.074, 4.566, 12.177], [8.788, 5.675, 24.498], [1.887, 7.238, 19.207], [9.216, 4.061, 20.492], [7.855, 2.246, 20.867], [8.0, 4.134, 18.815], [7.653, 5.727, 20.897], [8.668, 1.061, 18.708], [3.697, 7.339, 20.392], [6.236, 5.441, 19.386], [8.83, 7.418, 22.538], [3.537, 9.171, 24.489], [8.83, 0.419, 22.539], [0.728, 2.174, 24.543], [1.37, 9.181, 18.919], [3.385, 9.781, 18.538], [4.671, 9.113, 16.951], [6.303, 0.426, 22.73], [3.577, 3.92, 22.532], [1.049, 3.923, 22.728], [4.83, 7.423, 24.117], [10.204, 5.892, 20.399], [7.418, 9.174, 23.023], [2.165, 2.174, 23.015], [7.541, 9.079, 20.766], [5.976, 2.174, 24.544], [5.5, 3.527, 19.682], [4.952, 8.913, 20.61], [10.428, 2.55, 20.649], [4.83, 0.422, 24.116], [10.082, 3.923, 24.122], [10.306, 0.976, 17.265], [3.017, 2.073, 20.702], [1.052, 7.423, 22.729], [6.303, 7.425, 22.732], [3.626, 3.961, 20.382], [4.83, 3.923, 24.116], [5.977, 5.673, 24.544], [3.232, 10.3, 15.918], [6.856, 2.134, 18.996], [6.275, 8.996, 18.226], [7.417, 2.174, 23.022], [3.535, 2.172, 24.486], [3.537, 5.675, 24.487], [0.73, 5.672, 24.542], [10.082, 7.422, 24.122], [9.806, 6.772, 16.144], [8.832, 7.534, 20.436], [3.579, 7.419, 22.531], [6.566, 2.426, 13.914], [3.018, 4.375, 18.462], [8.827, 3.922, 22.539], [7.418, 5.674, 23.024], [5.977, 9.176, 24.543], [3.853, 0.18, 20.39], [1.36, 8.852, 14.349], [2.076, 0.172, 14.634], [4.127, 5.615, 16.988], [0.569, 4.415, 14.82], [9.872, 1.158, 13.913], [7.603, 8.433, 17.664], [4.727, 6.738, 18.722], [5.96, 4.01, 11.971], [5.735, 0.623, 19.709], [2.385, 8.14, 12.737], [9.056, 5.504, 17.288], [3.619, 7.415, 16.66], [0.008, 4.835, 17.999], [6.255, 2.192, 17.072], [1.073, 2.422, 17.222], [2.075, 2.101, 14.53], [5.889, 8.098, 15.229], [2.772, 4.183, 16.121], [8.429, 4.056, 10.374], [2.022, 3.596, 17.453], [9.31, 2.602, 13.753], [9.308, 4.323, 14.12], [6.962, 1.432, 15.516], [5.78, 10.46, 15.767], [4.85, 5.655, 20.875], [10.151, 8.966, 20.123], [0.602, 9.487, 17.104], [6.239, 9.458, 19.825], [1.18, 6.118, 19.993], [9.766, 0.343, 12.674], [8.429, 4.449, 15.795], [6.224, 9.538, 14.443], [2.468, 4.948, 10.921], [8.664, 1.595, 16.148]]}, "structure_after_r2SCAN": {"cell_angstrom": [10.5, 10.5, 30.0], "elements": "O O O Si O O Si O O Si Si Si O O Si Si O Si O Si O Si Si Si O O Si O Si O O O Si Si O O Si O O Si O O Si O O O O O O O O O O Si O Si Si O O Si O O O O O O O O Si O O O O Hf Hf O O O O O O O O Hf Hf O O Hf O O O Hf O O O O Hf Hf O O O O Hf O Hf O O O Hf O Hf Hf O O O O O Hf Hf Hf O O O Hf Hf O O Hf O Hf O O O Hf O Hf O O O O Hf O Hf O Nb Nb O Be Be O O O Nb Nb O O O O O O O O Be O Nb Nb O O O O Be Be O O Be O O", "tags": "011011110011110001000010000011011101011110111101000011001110011110001010212112212221211212111111112222111222212212111221122122111222221121122211111111111111111111111111111111111", "positions_angstrom": [[9.99, 1.163, 5.653], [5.523, 9.751, 13.08], [3.052, 10.302, 12.886], [6.334, 0.602, 7.442], [10.411, 8.543, 9.57], [8.149, 5.214, 12.898], [6.763, 5.469, 12.071], [1.28, 9.064, 11.545], [8.33, 4.993, 8.145], [7.31, 4.896, 9.409], [10.441, 1.606, 9.494], [4.022, 8.778, 9.917], [7.87, 9.701, 11.33], [0.288, 2.828, 10.479], [10.016, 8.405, 8.033], [2.273, 7.023, 7.263], [2.165, 5.665, 6.364], [5.241, 6.978, 14.272], [5.89, 4.426, 8.729], [10.462, 2.546, 6.442], [2.137, 4.033, 8.434], [7.879, 7.685, 6.219], [1.719, 5.063, 12.302], [8.198, 4.75, 6.528], [9.816, 9.944, 7.532], [5.176, 10.099, 6.89], [4.969, 8.501, 7.112], [7.59, 0.715, 6.424], [6.078, 2.471, 12.306], [4.953, 5.627, 15.112], [8.616, 7.689, 7.657], [6.892, 1.632, 11.162], [10.022, 4.224, 10.611], [8.657, 9.797, 12.788], [2.608, 6.528, 8.788], [6.938, 6.015, 10.525], [9.007, 10.452, 6.207], [1.439, 6.564, 12.773], [5.994, 6.593, 12.898], [7.615, 0.442, 10.293], [0.24, 0.488, 15.041], [3.49, 7.952, 6.668], [4.549, 0.1, 12.2], [9.188, 8.448, 13.538], [8.992, 1.077, 9.812], [4.639, 1.724, 12.308], [8.546, 9.016, 5.456], [0.845, 0.589, 19.078], [6.987, 0.029, 8.807], [0.841, 7.789, 7.312], [8.214, 6.169, 5.685], [1.482, 3.083, 6.081], [3.667, 7.845, 11.207], [2.134, 3.709, 14.71], [6.249, 7.796, 6.374], [5.566, 3.624, 7.33], [1.874, 5.244, 9.445], [3.813, 7.587, 13.853], [1.06, 0.509, 9.728], [2.477, 4.132, 6.849], [10.492, 2.224, 8.024], [5.939, 5.014, 17.347], [4.578, 10.153, 10.624], [2.584, 9.117, 9.223], [2.697, 4.312, 13.32], [5.664, 2.043, 7.642], [4.088, 3.887, 6.702], [4.992, 8.235, 8.701], [1.199, 9.446, 10.009], [6.736, 4.058, 6.281], [0.248, 5.358, 9.678], [9.41, 3.754, 6.098], [3.809, 0.449, 22.419], [9.777, 0.791, 20.35], [2.396, 5.706, 22.904], [8.656, 9.136, 16.595], [2.599, 9.269, 20.777], [9.017, 2.208, 24.384], [9.019, 9.203, 24.385], [2.504, 5.587, 20.807], [1.281, 0.457, 22.619], [6.532, 3.958, 22.619], [0.959, 9.207, 24.431], [10.053, 8.634, 15.347], [10.313, 0.456, 24.011], [7.721, 10.406, 14.034], [8.238, 6.989, 18.359], [2.397, 9.206, 22.904], [0.107, 4.581, 12.156], [9.018, 5.708, 24.386], [2.073, 7.27, 19.094], [9.42, 4.085, 20.377], [8.06, 2.285, 20.762], [8.174, 4.163, 18.707], [7.861, 5.748, 20.79], [8.842, 1.094, 18.612], [3.89, 7.386, 20.276], [6.421, 5.486, 19.277], [9.06, 7.451, 22.427], [3.767, 9.204, 24.377], [9.061, 0.452, 22.428], [0.958, 2.207, 24.432], [1.557, 9.217, 18.803], [3.566, 9.815, 18.444], [4.83, 9.117, 16.874], [6.533, 0.459, 22.619], [3.808, 3.953, 22.421], [1.28, 3.956, 22.616], [5.06, 7.456, 24.006], [10.407, 5.928, 20.285], [7.649, 9.207, 22.912], [2.395, 2.207, 22.904], [7.749, 9.114, 20.654], [6.206, 2.206, 24.432], [5.695, 3.558, 19.609], [5.149, 8.957, 20.527], [10.621, 2.576, 20.545], [5.06, 0.455, 24.004], [10.313, 3.956, 24.01], [10.446, 0.992, 17.166], [3.204, 2.108, 20.622], [1.282, 7.456, 22.618], [6.534, 7.458, 22.621], [3.826, 3.988, 20.278], [5.06, 3.956, 24.005], [6.207, 5.706, 24.433], [3.37, 10.295, 15.851], [7.029, 2.165, 18.895], [6.453, 9.021, 18.147], [7.647, 2.207, 22.911], [3.766, 2.204, 24.375], [3.767, 5.708, 24.376], [0.96, 5.705, 24.431], [10.313, 7.455, 24.01], [9.948, 6.762, 16.047], [9.032, 7.557, 20.33], [3.81, 7.452, 22.42], [6.631, 2.467, 13.852], [3.157, 4.388, 18.39], [9.058, 3.955, 22.428], [7.648, 5.707, 22.913], [6.207, 9.208, 24.432], [4.049, 0.221, 20.284], [1.464, 8.875, 14.318], [2.196, 0.197, 14.591], [4.256, 5.644, 16.912], [0.634, 4.357, 14.768], [9.958, 1.154, 13.826], [7.766, 8.457, 17.583], [4.915, 6.814, 18.601], [5.985, 4.041, 11.909], [5.931, 0.658, 19.622], [2.442, 8.136, 12.714], [9.212, 5.486, 17.203], [3.736, 7.428, 16.564], [0.173, 4.828, 17.911], [6.389, 2.211, 17.001], [1.206, 2.447, 17.131], [2.239, 2.112, 14.498], [6.005, 8.124, 15.155], [2.864, 4.242, 16.053], [8.436, 4.055, 10.368], [2.142, 3.638, 17.386], [9.354, 2.581, 13.688], [9.379, 4.304, 14.036], [7.088, 1.461, 15.434], [5.919, 10.483, 15.719], [5.048, 5.701, 20.752], [10.353, 8.98, 20.018], [0.762, 9.506, 16.999], [6.43, 9.487, 19.733], [1.385, 6.148, 19.886], [9.861, 0.338, 12.589], [8.533, 4.451, 15.73], [6.319, 9.582, 14.383], [2.486, 4.958, 10.898], [8.788, 1.602, 16.066]]}, "run_times": ["melt and quench of 2 cells with the learned potential PET-MAD, 64 runs (177 atoms): 2,100 to 5,420 s each on 4 vCPUs (AMD EPYC, Intel Xeon).", "r²SCAN relaxation, 127 runs (177 atoms): 115 to 738 s each on 16 vCPUs (AMD EPYC, Intel Xeon).", "HSE06 single point, 4 runs (177 atoms): 435 to 541 s each on 16 vCPUs (AMD EPYC)."]}